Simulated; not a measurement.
{"formula": "PbSn(PO4)2", "space_group": "P2_1/c", "property": "effective masses", "method": {"name": "r²SCAN without spin–orbit coupling or phonons, as the bare bands' conductivity masses, averaged over each edge's carriers at 300 K", "program": "The DFT code and BoltzTraP2 26.3.1"}, "notes": ["A carrier's mass is the harmonic mean over directions.", "The distance to the next band is the least at one k-point, among the states within 0.1 eV of the edge.", "Spin–orbit coupling on its heavy atoms can change the masses markedly.", "Coordinates of k are in the reciprocal axes of the conventional cell.", "The remaining notes are on the crystal's structure and ground state.", "The gap in r²SCAN is typically 20 to 30% too narrow, by our tests.", "With spin–orbit coupling a gap in r²SCAN is usually too narrow, so it needn't be nearer the real one than the gap without."], "caution": "Some of these results are doubtful; see the notes after them.", "structure": {"cell": {"a": 4.856, "b": 14.801, "c": 9.897, "beta": 116.52}, "sites": [["Pb", "4e", 0.1218, 0.0988, 0.4081], ["Sn", "4e", 0.1857, 0.1418, 0.9506], ["P", "4e", 0.1744, 0.7367, 0.8894], ["P", "4e", 0.4485, 0.5239, 0.7038], ["O", "4e", 0.021, 0.6787, 0.4173], ["O", "4e", 0.0681, 0.7336, 0.716], ["O", "4e", 0.1044, 0.5388, 0.662], ["O", "4e", 0.1081, 0.6502, 0.949], ["O", "4e", 0.3695, 0.0046, 0.627], ["O", "4e", 0.4316, 0.1091, 0.8387], ["O", "4e", 0.4698, 0.2486, 0.5365], ["O", "4e", 0.4798, 0.0617, 0.1227]], "relaxed_in": "r²SCAN", "starting_structure": "a calculated one from the Materials Project"}, "values": {"electron_mass_mₑ": 1.7, "electron_masses_by_direction_mₑ": {"at 11° from a": 0.95, "at 11° from the normal to the ab plane": 1.9, "along b": 5.0}, "electron_density_of_states_mass_mₑ": 3.0, "effective_density_of_conduction_states_at_300_K_per_cm3": 1.3e+20, "conduction_bottom_at": "near k = (0.04, 0, 0.36)", "distance_to_the_next_conduction_band_eV": 0.0, "hole_mass_mₑ": 4.2, "hole_masses_by_direction_mₑ": {"at 3° from c": 1.9, "along b": 8.3, "at 3° from the normal to the bc plane": 16}, "hole_density_of_states_mass_mₑ": 7.3, "effective_density_of_valence_states_at_300_K_per_cm3": 4.9e+20, "valence_top_at": "near k = (0.28, 0.08, −0.57)", "distance_to_the_next_valence_band_eV": 0.0}, "ground_state": {"method": "r²SCAN", "program": "dft", "energy_above_hull_meV_per_atom": 0, "magnetic_order": "none"}, "notes_on_the_results": {"notes": ["The remaining notes are on the crystal's structure and ground state.", "The ground state's band edges weren't searched for again with spin–orbit coupling, so its gap with that may be too wide."], "on_the_method": {"known_error": "We have no test on bands as narrow as its holes', whose masses depend strongly on the functional, and whose real carriers often hop as small polarons."}}, "run_times": {"this_property": ["r²SCAN single point with band energies, 7 runs (48 atoms, 16 k-points): from 9 s (bands at 2 k-points) to 2.1 min (bands at 320 k-points) on 16 vCPUs, summing to 6.8 min.", "BoltzTraP2, band interpolation and Boltzmann transport (48 atoms, 13 bands, 538 irreducible k-points): 14 s on 4 vCPUs (Intel Xeon).", "Together these used 1.8 vCPU-hours."]}}